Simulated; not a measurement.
{"formula": "Cd4Be3Si3O12Se", "space_group": "P-43n", "property": "spin–orbit splittings at the band edges", "method": {"name": "r²SCAN with spin–orbit coupling", "program": "dft", "known_error": "In our tests on 11 semiconductors with no atom heavier than tellurium, r²SCAN's split-off energies were typically 5% under the measured ones (in Carrier and Wei, arXiv:cond-mat/0403409), while its gaps are usually too narrow, and its spin splittings have had only one test against measurement (Sakano et al., arXiv:1205.3005)."}, "notes": ["The bands, and so the gap, were made self-consistent with spin–orbit coupling, with no atom moved.", "The remaining notes are on the crystal's structure and ground state.", "The gap in r²SCAN is typically 20 to 30% too narrow, by our tests."], "structure": {"cell": {"a": 8.516}, "sites": [["Cd", "8e", 0.1767, 0.1767, 0.1767], ["Be", "6c", 0.25, 0.5, 0], ["Si", "6d", 0.25, 0, 0.5], ["O", "24i", 0.0679, 0.3552, 0.645], ["Se", "2a", 0, 0, 0]], "relaxed_in": "r²SCAN", "starting_structure": "a calculated one from the Materials Project"}, "values": {"r²SCAN_gap_without_the_coupling_eV": 3.49, "r²SCAN_gap_with_the_coupling_eV": 3.47, "valence_top_at": "Γ", "conduction_bottom_at": "Γ", "valence_spin_splitting_meV": 0, "conduction_spin_splitting_meV": 0, "conduction_spin_splitting_coefficient_α_eV_Å": "under 0.05"}, "ground_state": {"method": "r²SCAN", "program": "dft", "energy_above_hull_meV_per_atom": 0, "magnetic_order": "none"}, "notes_on_the_results": {"notes": ["Without the coupling, neither edge is a threefold level that lies clear of the other bands, so no split-off energy is given.", "Spins at the valence edge: the band's two branches lie within 1 meV of each other. At Γ the level is fourfold, or nearly, so no one linear coefficient describes it.", "Spins at the conduction edge: the band's two branches lie within 1 meV of each other. Near Γ they have no splitting that is linear in k, or one with a coefficient under 0.05 eV Å."]}, "run_times": {"this_property": ["r²SCAN+SOC single point with band energies (46 atoms, 3×3×3 k-mesh, with a search for the band edges over many further k-points): 2.7 min on 16 vCPUs (AMD EPYC)."]}}